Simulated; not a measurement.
{"series": "Permittivity and gap: rutile TiO₂ with n times 1 Mg for Ti and 2 Sb for Ti, in the lowest arrangement found, stress-free", "what_changes": "the share", "about": "These values are gathered from the members' own records, and the series may have further members that aren't given here. A pair of members is compared in the methods that have both. The methods disagree on it if two put it in opposite orders, each by more than any stated margin, and it's otherwise too close to tell if one is within that margin. Signs are counted likewise. A percentage is null where the mean size is within the margin. Agreement between methods doesn't show that they're right.", "quantities": [{"quantity": "1000 over the mean static permittivity", "methods_and_checks": [{"for": ["n = 0"], "about": "DFT in VASP at 0 K, in small ordered cells, from structures that the learned potential PET-MAD proposed. Each functional has its own relaxations. A ferroelectric cell's permittivity is that of one frozen domain. So a dopant or strain that makes it more polar can lower it here, and yet raise it at room temperature, by bringing the Curie point nearer. No such permittivity has a check against measurements. Of the checks against measurements that bear on such cells, r²SCAN+rVV10 passed 1 and missed 2, as the members' records say. Undoped rutile TiO₂ is much too soft here. Its permittivity in r²SCAN+rVV10 is about 270 along a and 440 along c, against a measured 90 and 167 at room temperature, and 115 and 251 at 4 K (Samara and Peercy). So it probably turns polar too readily with strain or dopants. In PBEsol even the stress-free crystal distorts, by its vibration at (½, ½, ¼), which the real one doesn't."}, {"for": ["n = 1 in 16 formula units, Ti₁₃MgSb₂O₃₂", "n = 1 in 8 formula units, Ti₅MgSb₂O₁₆", "n = 2 in 12 formula units, Ti₆Mg₂Sb₄O₂₄", "n = 4 in 12 formula units, Mg₄Sb₈O₂₄"], "about": "DFT in VASP at 0 K, in small ordered cells, from structures that the learned potential PET-MAD proposed. Each functional has its own relaxations. A ferroelectric cell's permittivity is that of one frozen domain. So a dopant or strain that makes it more polar can lower it here, and yet raise it at room temperature, by bringing the Curie point nearer. No such permittivity has a check against measurements. Of the checks against measurements that bear on such cells, r²SCAN+rVV10 passed 1 and missed 3, as the members' records say. It missed the check of changes with doping and alloying. A doped cell is one arrangement in one shape of cell, either of which can decide the sign of a change. Undoped rutile TiO₂ is much too soft here. Its permittivity in r²SCAN+rVV10 is about 270 along a and 440 along c, against a measured 90 and 167 at room temperature, and 115 and 251 at 4 K (Samara and Peercy). So it probably turns polar too readily with strain or dopants. In PBEsol even the stress-free crystal distorts, by its vibration at (½, ½, ¼), which the real one doesn't."}], "members": [{"member": "n = 0", "note": "Its own record lists a doubt.", "r²SCAN+rVV10": 3.1, "PBEsol": 2.1, "LDA": 4.1}, {"member": "n = 1 in 16 formula units, Ti₁₃MgSb₂O₃₂", "note": "By formal charges, its ions' shifts give a polarisation in µC/cm² of 2.7 in r²SCAN+rVV10, 8.8 in PBEsol and 0.5 in the LDA. In r²SCAN+rVV10 a direction is too flat to resolve, so the value may be as low as 0. Its own record lists a doubt.", "r²SCAN+rVV10": 0.4}, {"member": "n = 1 in 8 formula units, Ti₅MgSb₂O₁₆", "note": "As the cell repeats, its added Sb and Mg atoms form an endless network of sites under 4.7 Å apart. By formal charges, its ions' shifts give a polarisation in µC/cm² of 4.9 in r²SCAN+rVV10, 5.3 in PBEsol and 5 in the LDA. In PBEsol a direction is too flat to resolve, so the value may be as low as 0. Its own record lists a doubt.", "r²SCAN+rVV10": 11.0, "PBEsol": 0.8, "LDA": 12.7}, {"member": "n = 2 in 12 formula units, Ti₆Mg₂Sb₄O₂₄", "note": "As the cell repeats, its added Sb and Mg atoms form endless sheets of sites under 4.7 Å apart.", "r²SCAN+rVV10": 34.5, "PBEsol": 27.2, "LDA": 34.5}, {"member": "n = 4 in 12 formula units, Mg₄Sb₈O₂₄", "note": "As the cell repeats, its added Sb and Mg atoms form an endless network of sites under 4.7 Å apart.", "r²SCAN+rVV10": 97.4, "PBEsol": 90.0, "LDA": 94.0}]}, {"quantity": "the permittivity between fields of ±1 MV/cm along the most polarisable axis", "methods_and_checks": [{"for": ["n = 0"], "about": "DFT in VASP at 0 K, in small ordered cells, from structures that the learned potential PET-MAD proposed. Each functional has its own relaxations. Of the checks against measurements that bear on such cells, r²SCAN+rVV10 passed none and missed 1, as the members' records say."}, {"for": ["n = 1 in 16 formula units, Ti₁₃MgSb₂O₃₂", "n = 1 in 8 formula units, Ti₅MgSb₂O₁₆", "n = 2 in 12 formula units, Ti₆Mg₂Sb₄O₂₄", "n = 4 in 12 formula units, Mg₄Sb₈O₂₄"], "about": "DFT in VASP at 0 K, in small ordered cells, from structures that the learned potential PET-MAD proposed. Each functional has its own relaxations. Of the checks against measurements that bear on such cells, r²SCAN+rVV10 passed none and missed 1, as the members' records say. A doped cell is one arrangement in one shape of cell, either of which can decide the sign of a change."}], "members": [{"member": "n = 0", "note": "Its own record lists a doubt.", "r²SCAN+rVV10": 304.0, "PBEsol": 415.0, "LDA": 272.0}, {"member": "n = 1 in 16 formula units, Ti₁₃MgSb₂O₃₂", "note": "Its own record lists a doubt.", "r²SCAN+rVV10": 228.0, "PBEsol": 303.0, "LDA": 215.0}, {"member": "n = 1 in 8 formula units, Ti₅MgSb₂O₁₆", "note": "As the cell repeats, its added Sb and Mg atoms form an endless network of sites under 4.7 Å apart. Its own record lists a doubt.", "r²SCAN+rVV10": 89.6, "PBEsol": 116.0, "LDA": 83.0}, {"member": "n = 2 in 12 formula units, Ti₆Mg₂Sb₄O₂₄", "note": "As the cell repeats, its added Sb and Mg atoms form endless sheets of sites under 4.7 Å apart.", "r²SCAN+rVV10": 32.8, "PBEsol": 41.6, "LDA": 32.6}, {"member": "n = 4 in 12 formula units, Mg₄Sb₈O₂₄", "note": "As the cell repeats, its added Sb and Mg atoms form an endless network of sites under 4.7 Å apart.", "r²SCAN+rVV10": 10.9, "PBEsol": 12.0, "LDA": 11.5}], "agreement": {"margin": 8.2, "all methods": {"on_each_member's_sign": {"agree": 5, "disagree": 0}, "on_each_pair's_order": {"agree": 10, "disagree": 0}}, "PBEsol against r²SCAN+rVV10": {"on_each_member's_sign": {"agree": 5, "disagree": 0}, "on_each_pair's_order": {"agree": 10, "disagree": 0}, "mean_difference": 44.5, "mean_absolute_difference_as_percent_of_the_mean_size": 33.4, "mean_absolute_difference_in_changes_between_members_as_percent_of_their_mean_size": 36.6}, "LDA against r²SCAN+rVV10": {"on_each_member's_sign": {"agree": 5, "disagree": 0}, "on_each_pair's_order": {"agree": 10, "disagree": 0}, "mean_difference": -10.2, "mean_absolute_difference_as_percent_of_the_mean_size": 7.9, "mean_absolute_difference_in_changes_between_members_as_percent_of_their_mean_size": 10.0}}}, {"quantity": "the gap, in eV", "methods_and_checks": [{"for": ["n = 0"], "about": "DFT in VASP at 0 K, in small ordered cells, from structures that the learned potential PET-MAD proposed. Each functional has its own relaxations, but for the hybrids and any G₀W₀, which are on the r²SCAN+rVV10 structures. Of the checks against measurements that bear on such cells, HSE06 passed 1 and missed none, as the members' records say."}, {"for": ["n = 1 in 16 formula units, Ti₁₃MgSb₂O₃₂", "n = 1 in 8 formula units, Ti₅MgSb₂O₁₆", "n = 2 in 12 formula units, Ti₆Mg₂Sb₄O₂₄", "n = 4 in 12 formula units, Mg₄Sb₈O₂₄"], "about": "DFT in VASP at 0 K, in small ordered cells, from structures that the learned potential PET-MAD proposed. Each functional has its own relaxations, but for the hybrids and any G₀W₀, which are on the r²SCAN+rVV10 structures. Of the checks against measurements that bear on such cells, HSE06 passed 1 and missed none, as the members' records say. A doped cell is one arrangement in one shape of cell, either of which can decide the sign of a change."}], "members": [{"member": "n = 0", "note": "Its own record lists a doubt.", "r²SCAN+rVV10": 2.21, "PBEsol": 1.87, "LDA": 1.84, "HSE06": 3.4, "dielectric-dependent hybrid": 3.0, "G₀W₀": 3.56}, {"member": "n = 1 in 16 formula units, Ti₁₃MgSb₂O₃₂", "note": "Its own record lists a doubt.", "r²SCAN+rVV10": 2.23, "PBEsol": 1.89, "LDA": 1.8, "HSE06": 3.41, "dielectric-dependent hybrid": 3.17}, {"member": "n = 1 in 8 formula units, Ti₅MgSb₂O₁₆", "note": "As the cell repeats, its added Sb and Mg atoms form an endless network of sites under 4.7 Å apart. Its own record lists a doubt.", "r²SCAN+rVV10": 2.41, "PBEsol": 1.94, "LDA": 1.95, "HSE06": 3.67, "dielectric-dependent hybrid": 3.63}, {"member": "n = 2 in 12 formula units, Ti₆Mg₂Sb₄O₂₄", "note": "As the cell repeats, its added Sb and Mg atoms form endless sheets of sites under 4.7 Å apart.", "r²SCAN+rVV10": 2.5, "PBEsol": 2.0, "LDA": 1.99, "HSE06": 3.79, "dielectric-dependent hybrid": 3.88}, {"member": "n = 4 in 12 formula units, Mg₄Sb₈O₂₄", "note": "As the cell repeats, its added Sb and Mg atoms form an endless network of sites under 4.7 Å apart.", "r²SCAN+rVV10": 2.11, "PBEsol": 1.25, "LDA": 1.5, "HSE06": 3.25, "dielectric-dependent hybrid": 3.87}], "agreement": {"margin": 0.02, "all methods": {"on_each_member's_sign": {"agree": 5, "disagree": 0}, "on_each_pair's_order": {"agree": 5, "disagree": 4, "too_close_to_tell": 1}}, "PBEsol against r²SCAN+rVV10": {"on_each_member's_sign": {"agree": 5, "disagree": 0}, "on_each_pair's_order": {"agree": 9, "disagree": 0, "too_close_to_tell": 1}, "mean_difference": -0.502, "mean_absolute_difference_as_percent_of_the_mean_size": 21.9, "mean_absolute_difference_in_changes_between_members_as_percent_of_their_mean_size": 122.4}, "LDA against r²SCAN+rVV10": {"on_each_member's_sign": {"agree": 5, "disagree": 0}, "on_each_pair's_order": {"agree": 9, "disagree": 0, "too_close_to_tell": 1}, "mean_difference": -0.476, "mean_absolute_difference_as_percent_of_the_mean_size": 20.8, "mean_absolute_difference_in_changes_between_members_as_percent_of_their_mean_size": 57.1}, "HSE06 against r²SCAN+rVV10": {"on_each_member's_sign": {"agree": 5, "disagree": 0}, "on_each_pair's_order": {"agree": 9, "disagree": 0, "too_close_to_tell": 1}, "mean_difference": 1.21, "mean_absolute_difference_as_percent_of_the_mean_size": 52.9, "mean_absolute_difference_in_changes_between_members_as_percent_of_their_mean_size": 38.8}, "dielectric-dependent hybrid against r²SCAN+rVV10": {"on_each_member's_sign": {"agree": 5, "disagree": 0}, "on_each_pair's_order": {"agree": 5, "disagree": 3, "too_close_to_tell": 2}, "mean_difference": 1.22, "mean_absolute_difference_as_percent_of_the_mean_size": 53.1, "mean_absolute_difference_in_changes_between_members_as_percent_of_their_mean_size": 242.9}}}]}